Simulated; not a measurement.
{"formula": "Ba2AgAu7", "space_group": "P-4m2", "property": "electric field gradients and quadrupole couplings", "method": {"name": "r²SCAN", "program": "dft", "known_error": "These runs use's own PAW data, which differ from the ground state's."}, "notes": ["The gradients are for atoms at rest. Vzz is the tensor's principal value of largest size. A coupling is the size of eQVzz/h, for the isotope's tabulated quadrupole moment Q (Stone, IAEA, INDC(NDS)-0833, 2021). A site's number counts its element's sites in the structure's order.", "Spin–orbit coupling is left out, which can move the gradients at and beside Au. In our tests it moved some heavy elements' by next to nothing, and Bi's in Bi₂Se₃ by over half."], "caution": "Some of these results are doubtful; see the notes after them.", "structure": {"cell": {"a": 4.549, "c": 11.753}, "sites": [["Ba", "2g", 0, 0.5, 0.2547], ["Ag", "1a", 0, 0, 0], ["Au", "1b", 0.5, 0.5, 0], ["Au", "1c", 0.5, 0.5, 0.5], ["Au", "1d", 0, 0, 0.5], ["Au", "2g", 0, 0.5, 0.6375], ["Au", "2g", 0, 0.5, 0.8637]], "relaxed_in": "r²SCAN", "starting_structure": "a calculated one from the Alexandria database"}, "values": {"sites": {"Ba": {"Vzz_1e21_V_per_m2": 1.96, "asymmetry": 0.6, "isotope": "137Ba", "quadrupole_coupling_size_MHz": 11.2, "highest_NQR_line_MHz": 5.91}, "Ag": {"Vzz_1e21_V_per_m2": 6.04, "asymmetry": 0.0}, "Au1": {"Vzz_1e21_V_per_m2": 11.1, "asymmetry": 0.0, "Vzz_axis": "along c", "isotope": "197Au", "quadrupole_coupling_size_MHz": 147, "highest_NQR_line_MHz": 73.5}, "Au2": {"Vzz_1e21_V_per_m2": 12.1, "asymmetry": 0.0, "Vzz_axis": "along c", "isotope": "197Au", "quadrupole_coupling_size_MHz": 160, "highest_NQR_line_MHz": 80.1}, "Au3": {"Vzz_1e21_V_per_m2": 11.9, "asymmetry": 0.0, "Vzz_axis": "along c", "isotope": "197Au", "quadrupole_coupling_size_MHz": 157, "highest_NQR_line_MHz": 78.4}, "Au4": {"Vzz_1e21_V_per_m2": -22.8, "asymmetry": 0.01, "Vzz_axis": "along c (towards a neighbouring Au)", "isotope": "197Au", "quadrupole_coupling_size_MHz": 302, "highest_NQR_line_MHz": 151}, "Au5": {"Vzz_1e21_V_per_m2": -25.0, "asymmetry": 0.46, "Vzz_axis": "along c (towards a neighbouring Au)", "isotope": "197Au", "quadrupole_coupling_size_MHz": 331, "highest_NQR_line_MHz": 171}}}, "ground_state": {"method": "r²SCAN", "program": "dft", "energy_above_hull_meV_per_atom": 44, "magnetic_order": "none"}, "notes_on_the_results": {"notes": ["By Löwdin's projections in the DFT code, Au2's d orbitals hold 9.78 electrons, and dxy + dx²−y² − (dxz + dyz)/2 − dz² is +0.01, with z along the axis of Vzz; Au4's d orbitals hold 9.74 electrons, and dxy + dx²−y² − (dxz + dyz)/2 − dz² is +0.01, with z along the axis of Vzz; Au5's d orbitals hold 9.75 electrons, and dxy + dx²−y² − (dxz + dyz)/2 − dz² is +0.02, with z along the axis of Vzz. These counts move charge from anions to cations, so they compare only between sites with like neighbours, and to about 0.03 electron. A positive imbalance makes Vzz more positive, but uneven p orbitals, which aren't counted, often outweigh it.", "The gradient at Au1, Au2, Au3, Au4 and Au5 is less sure than the known error says. Those of linear gold(I) were 11 to 38% too small, and those of square-planar gold(III) up to 1.9 mm/s off, most of all where the measured one is near zero.", "At Ba and Ag, a coarser mesh of k-points may change the gradient by up to a quarter, or by 0.04 × 10²¹ V/m² where it is small."]}, "run_times": {"this_property": ["r²SCAN single point with electric field gradients (10 atoms, 1,620 k-points): 2.2 min on 4 vCPUs (Intel Xeon).", "r²SCAN single point with electric field gradients on a coarser k-mesh as a check (10 atoms, 768 k-points): 2.2 min on 4 vCPUs (Intel Xeon).", "r²SCAN single point (10 atoms, 384 k-points): 79 s on 4 vCPUs (AMD EPYC).", "Together these used 23 vCPU-minutes."]}}